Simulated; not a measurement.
{"formula": "CuFeCr4Se4S4", "space_group": "F-43m", "property": "Bader charges", "method": {"name": "r²SCAN, with Bader's analysis of the density", "program": "our DFT code", "known_error": "In our tests on over 100 crystals, our DFT code's and VASP's mean charges of an element differed by 0.01 e in the median, and by about 0.3 e at most, in perchlorates, where our DFT code's match a calculation with all the electrons."}, "notes": ["A Bader charge is not an oxidation state: in a salt it's usually smaller, and in an alloy it also counts how the atoms share the space.", "Our own script averages the atoms' charges, and gives any maximum of the density on a bond between two like atoms of a non-metal or metalloid to those atoms.", "The remaining notes are on the crystal's structure and ground state.", "r²SCAN's large moments can open a gap in a chalcogenide or pnictide of Fe, Co or Ni that is really a metal, as FeSe is, though a real gap may also be over twice as wide.", "r²SCAN can choose the wrong magnetic order, or give one to a crystal that really has none."], "structure": {"cell": {"a": 10.198}, "sites": [["Cu", "4a", 0, 0, 0], ["Fe", "4c", 0.25, 0.25, 0.25], ["Cr", "16e", 0.6317, 0.6317, 0.6317], ["Se", "16e", 0.3833, 0.3833, 0.3833], ["S", "16e", 0.8662, 0.8662, 0.8662]], "relaxed_in": "r²SCAN", "starting_structure": "a calculated one from the Materials Project"}, "values": {"mean_charges_e": {"Cu": 0.61, "Fe": 1.06, "Cr": 1.34, "Se": -0.83, "S": -0.92}, "mean_basin_volumes_Å3": {"Cu": 14.9, "Fe": 13.3, "Cr": 10.0, "Se": 26.0, "S": 23.2}}, "ground_state": {"method": "r²SCAN", "program": "our DFT code", "energy_above_hull_meV_per_atom": 22, "magnetic_order": "ferrimagnetic"}, "run_times": {"this_property": ["Our DFT code, r²SCAN single point with Bader charges (14 atoms, 6×6×6 k-mesh, spin-polarised): 1.9 min on 4 vCPUs (AMD EPYC)."]}}